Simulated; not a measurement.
{"material": "amorphous Al₇₄Si₁₈Ba₈ oxynitride with 34% N", "nominal_atomic_percent": {"Al": 31.83, "Ba": 3.44, "N": 19.38, "O": 37.61, "Si": 7.74}, "how_its_cells_were_made": "The learned potential PET-MAD-S 1.6 cooled 6 melts of about 98 atoms (starting temperature 3400 to 4200 K) at 76 to 93 K/ps, with its pressure corrected to DFT's, to 45% of their starting temperature, and then to 300 K in a few ps. VASP, in r²SCAN+rVV10 without spin, then relaxed each glass's atoms and volume at 0 K. Springs kept the hot anions from pairing. So fast a quench leaves more disorder than a real glass has, and the composition may really crystallise or unmix.", "cells": 6, "density": {"method": "The volume that VASP's r²SCAN+rVV10 gave after the learned potential's quench.", "known_error": "It was 4% from the measured density (root mean square) in 45 oxide glasses and dense films.", "g_per_cm3": 3.28}, "thermal_conductivity": {"method": "Calculated by the harmonic theory of Allen and Feldman, in r²SCAN+rVV10 without spin, by our plane-wave PAW DFT code. That relaxed each cell's atoms again at its volume, to 0.003 eV/Å, and found its force constants by perturbation theory, at 500 eV and Γ. They were interpolated to 4×4×4 wavevectors, with the long-ranged forces of the Born charges. A mode's diffusivity sums its couplings to the others by the heat flux, and we gave that sum's delta function a Gaussian's standard deviation of 1.5 to 1.6 meV, which is four spacings of the lower half of the modes. The modes have Bose–Einstein statistics, and the structure is frozen at every temperature. Anharmonicity, the long free paths of sound waves, any electrons' heat and a film's interfaces are left out.", "known_error": "It usually reads low, and it failed its check on films. For about 55 bulk oxide glasses at room temperature, it gave a median 0.8 of the measured value, and 0.65 to 1.1 for eight in ten. About a quarter of those were measured as diffusivities, which we multiplied by our own heat capacities. For 19 oxide and nitride films the median was 0.8 too, but that range was 0.5 to 1.6, and it predicted the changes between one laboratory's films no better than assuming none. In–Zn and In–Ga–Zn oxides read 0.45 to 0.75, and no oxide of Hf or Zr could be checked. Other temperatures are nearly unchecked, and the cold values can be much lower still, as Si₃N₄'s was at 100 K.", "numerical_tests": "In tests on three to fourteen oxide cells each, other k-points, a higher cutoff or HSE06 moved the value at 300 K by under 2%. Twice the atoms moved Al₂O₃'s by 2%, and SiO₂'s by −1 ± 8%. VASP's force constants, with our own sum, agreed within 3% in two cells.", "at_300_k_w_per_m_k": 1.13, "its_standard_error_over_the_cells": 0.03, "by_cell_at_300_k_w_per_m_k": {"1": 1.24, "2": 1.04, "3": 1.18, "4": 1.09, "5": 1.11, "6": 1.1}, "thermal_diffusivity_at_300_k_mm2_per_s": 0.523, "by_temperature_w_per_m_k": {"100 K": 0.442, "150 K": 0.694, "200 K": 0.884, "250 K": 1.02, "300 K": 1.13, "400 K": 1.26, "500 K": 1.34, "600 K": 1.39}}, "minimum_thermal_conductivity": {"method": "Cahill and Pohl's formula, for comparison, with the speeds of sound from Voigt's averages of VASP's r²SCAN+rVV10 elastic constants. For those a learned potential proposed how the ions follow a strain.", "known_error": "For about 75 oxides and nitrides, the value at 300 K was a median 1.0 times the measured one, and 0.7 to 1.6 for eight in ten. Such cells' Young's moduli average about a fifth under the measured ones, so the speeds are probably a tenth low.", "longitudinal_and_transverse_speeds_km_per_s": [7.39, 4.1], "at_300_k_w_per_m_k": 1.3, "at_high_temperature_w_per_m_k": 1.6}, "thermodynamics": {"method": "Our harmonic sums over the same r²SCAN+rVV10 modes of our DFT code, at constant volume.", "known_error": "They weren't checked against measurements. They leave out anharmonicity, expansion, the glass transition and the configurational entropy.", "heat_capacity_j_per_g_k": {"100 K": 0.206, "150 K": 0.345, "200 K": 0.47, "250 K": 0.574, "300 K": 0.657, "400 K": 0.776, "500 K": 0.85, "600 K": 0.897}, "vibrational_entropy_at_300_k_j_per_k_and_mole_of_atoms": 14.0, "zero_point_energy_mev_per_atom": 92.2}, "vibrations": {"method": "Our sums over the same harmonic r²SCAN+rVV10 modes and Allen–Feldman diffusivities of our DFT code, with the cells pooled. A participation ratio is 1 where all atoms share a mode's energy equally.", "known_error": "They weren't checked against measurements. In four cells of various glasses, VASP's wavenumbers agreed within about 5 cm⁻¹ (root mean square). So small a cell describes the lowest band poorly, and overstates a localised mode's participation ratio.", "columns": ["per cent of the modes", "their mean diffusivity in mm²/s", "per cent of the conductivity at 300 K", "their mean participation ratio at Γ", "per cent of the infrared intensity at Γ, by the Born charges of every cell"], "by_wavenumber_per_cm": {"0 to 100": [4.4, 0.681, 8.8, 0.08, 0.6], "100 to 200": [10.6, 0.699, 21.3, 0.43, 1.5], "200 to 300": [13.9, 0.657, 24.3, 0.47, 3.3], "300 to 400": [13.8, 0.572, 18.9, 0.47, 6.3], "400 to 500": [11.0, 0.466, 10.7, 0.46, 7.9], "500 to 600": [10.4, 0.378, 6.8, 0.4, 11.3], "600 to 700": [10.3, 0.28, 4.1, 0.34, 17.2], "700 to 800": [9.2, 0.244, 2.5, 0.27, 22.6], "800 to 900": [7.4, 0.231, 1.5, 0.2, 13.8], "900 to 1000": [5.4, 0.206, 0.8, 0.13, 8.6], "1000 to 1100": [2.9, 0.137, 0.2, 0.06, 5.5], "1100 to 1200": [0.6, 0.091, 0.0, 0.04, 1.2], "1200 to 1300": [0.1, 0.055, 0.0, 0.02, 0.2]}}, "dielectric_response": {"method": "Perturbation theory in r²SCAN+rVV10 by our DFT code, on a shifted 2×2×2 mesh, with the ions' part from the harmonic modes at Γ. One soft mode can dominate that part in a cell, so these are medians over every cell.", "known_error": "These weren't themselves checked against measurements. In 356 oxide cells both constants were a median 2% above those of a method in VASP, whose static constant erred by about 25% against measured oxides. That one was 1.6 to 1.8 times too high for five of nine films with much La or Zr, and only 0.4 to 0.6 of the four highest measured constants, those of Nb₂O₅, SrTa₂O₆, LaLuO₃ and a bismuth borate.", "electronic_dielectric_constant": 3.22, "static_dielectric_constant": 9.44, "mean_born_charges_e": {"Al": 2.63, "Ba": 2.7, "N": -2.25, "O": -1.95, "Si": 3.04}}, "run_times": ["r²SCAN+rVV10 relaxation, perturbation theory with a field and Allen–Feldman sums in our DFT code, 6 runs (97 to 98 atoms): 345 to 392 s each on 16 vCPUs (AMD EPYC)."]}